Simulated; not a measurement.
{"formula": "BaSr2Ag6", "space_group": "P6/mmm", "property": "orbital make-up of the electronic states", "method": {"name": "r²SCAN, with Löwdin's projections of the states", "program": "our DFT code", "known_error": "In our tests on 61 crystals, our DFT code and VASP agreed within 0.05 eV on a centre and 1 point on a share nine times in ten, but another choice of orbitals often changes a share by 10 to 60% of itself, and typically moves a centre by 0.1 eV, or by 0.3 for an early metal's d and 0.7 for a metal's p."}, "notes": ["Our DFT code projects the states on free atoms' orbitals, made orthogonal by Löwdin's method, and our own script averages over energy, so counts and shares are approximate.", "A shell's centre is the mean energy of the middle 80% of its filled states, over all its element's atoms, and its marks are the means around their 10% and 90% points. Its count includes its share of the bonds, so a formally empty shell has one too.", "Energies are from the Fermi level, and states are counted down to −12 eV, or −17 for Ba 5p. A shell may have gaps between its marks, so its centre is a mean and needn't be a level. Weight in a distant band can pull a mark far out, and the centre too.", "Densities of states are of both spins, and are converged to about 5%, except beside narrow peaks and in dips. Those at the Fermi level are averaged over about 0.1 eV, so beside a steep edge they take in its tail.", "The empty d shells of Ba and Sr are projected on for the shares, and not for the counts.", "The d shells of Ba and Sr are wide enough to take in part of the neighbours' states, so their weight at the Fermi level can be too high.", "These states are calculated without spin–orbit coupling, which would split Ba 5p."], "caution": "Some of these results are doubtful; see the notes after them.", "structure": {"cell": {"a": 8.303, "c": 4.17}, "sites": [["Ba", "1a", 0, 0, 0], ["Sr", "2c", "1/3", "2/3", 0], ["Ag", "6k", 0.3356, 0, 0.5]], "relaxed_in": "r²SCAN", "starting_structure": "a calculated one from the Alexandria database"}, "values": {"filled_shells": {"Ba 5p": {"electrons_per_atom": 6.0, "centre_eV": -14.06, "lower_mark_eV": -14.2, "upper_mark_eV": -13.9}, "Ag 4d": {"electrons_per_atom": 9.9, "centre_eV": -4.92, "lower_mark_eV": -5.7, "upper_mark_eV": -4.1}}, "states_at_the_fermi_level_per_eV_per_atom": 0.36, "mean_states_per_eV_per_atom_in_ranges_from_the_fermi_level": {"−1.5 to 0 eV": 0.3, "−0.3 to 0 eV": 0.32, "0 to 0.3 eV": 0.4, "0 to 1.5 eV": 0.65}, "shares_at_the_fermi_level_percent": {"Sr 4d": 27, "Ba 5d": 16, "Ag 4d": 5, "the rest": 53}, "states_at_the_fermi_level_per_eV_per_atom_of_its_element": {"Ba 5d": 0.5, "Sr 4d": 0.43, "Ag 4d": 0.025}}, "ground_state": {"method": "r²SCAN", "program": "our DFT code", "energy_above_hull_meV_per_atom": 16, "magnetic_order": "none"}, "notes_on_the_results": {"notes": ["Within 1.5 eV of the Fermi level the density of states, per eV and atom and averaged over about 0.1 eV, is highest (0.88) at +1.40 eV. Within 1.5 eV of the Fermi level it is lowest (0.26) at −0.25 eV.", "The rest of the states lies in shells that aren't named, such as most elements' outer s, or in no orbital, as between the atoms. At the Fermi level it is so large that the named shells are a poor description. Most metals' empty p shells aren't projected on, so their neighbours' counts and shares take in part of that weight."]}, "run_times": {"this_property": ["Our DFT code, r²SCAN single point with density of states, 2 runs (9 atoms, 225 k-points, 1,296-point k-mesh for the density of states): 15 to 16 s each on 16 vCPUs (AMD EPYC).", "Of these, the runs added for the analysis of the shells (methods run: r²SCAN) used 4.3 vCPU-minutes.", "Of these, the runs added for the analysis of the Fermi level (methods run: r²SCAN) used 4.0 vCPU-minutes.", "A calculation may also rest on runs that weren't added for it."]}}